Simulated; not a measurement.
{"formula": "Zr3MnIr2", "space_group": "Cmmm", "property": "Mössbauer parameters", "of": {"nucleus": "193Ir"}, "method": {"name": "r²SCAN", "program": "dft", "known_error": "These runs use the DFT code's usual PAW data, as the ground state did."}, "notes": ["The hyperfine field rests on the calculated magnetic order, leaves out its orbital and dipolar parts, which can be as large, and isn't given as a value. It has hardly been tested at this nucleus, and may be several times off.", "Spin–orbit coupling is left out, which can move the gradients at and beside Ir. In our tests it moved some heavy elements' by next to nothing, and Bi's in Bi₂Se₃ by over half.", "The gradients are those of the magnetic state, whose order, uneven filling of the orbitals or slight distortion can give a site a gradient or an asymmetry that the structure's symmetry forbids.", "The remaining notes are on the crystal's structure and ground state.", "r²SCAN can give a metal moments that are too large, or that the real one lacks, and can choose the wrong order."], "caution": "Some of these results are doubtful; see the notes after them.", "structure": {"cell": {"a": 4.61, "b": 13.994, "c": 6.686}, "sites": [["Zr", "4k", 0, 0, 0.2497], ["Zr", "8n", 0, 0.3348, 0.2539], ["Mn", "4i", 0, 0.1789, 0], ["Ir", "2b", 0.5, 0, 0], ["Ir", "2c", 0.5, 0, 0.5], ["Ir", "4j", 0, 0.1641, 0.5]], "relaxed_in": "r²SCAN", "starting_structure": "a calculated one from the Alexandria database"}, "values": {"sites": {"Ir1": {"isomer_shift_mm_per_s": 2.0, "quadrupole_splitting_mm_per_s": 2.06, "Vzz_1e21_V_per_m2": 13.3, "asymmetry": 0.09, "Vzz_axis": "along c", "contact_hyperfine_field_T": null}, "Ir2": {"isomer_shift_mm_per_s": 1.55, "quadrupole_splitting_mm_per_s": null, "contact_hyperfine_field_T": null}, "Ir3": {"isomer_shift_mm_per_s": 1.67, "quadrupole_splitting_mm_per_s": -1.98, "Vzz_1e21_V_per_m2": -12.7, "asymmetry": 0.26, "Vzz_axis": "along c", "contact_hyperfine_field_T": null}}, "mean_isomer_shift_mm_per_s": 1.72}, "ground_state": {"method": "r²SCAN", "program": "dft", "energy_above_hull_meV_per_atom": 113, "magnetic_order": "ferromagnetic"}, "notes_on_the_results": {"notes": ["The parameters are for atoms at rest. Velocities are for the γ ray of 73 keV. The splitting has the sign of eQVzz, for the ground level's tabulated quadrupole moment Q of +751 mb (Stone, IAEA, INDC(NDS)-0833, 2021). A site's number counts its element's sites in the structure's order.", "At Ir1, a coarser mesh of k-points changes the quadrupole splitting by 0.13 mm/s.", "At Ir1 the calculation gives a contact hyperfine field of +81.3 T, counted as positive along the crystal's net spin moment.", "At Ir2 the quadrupole splitting comes out as 0.05 mm/s in size. That isn't given as a value, since a coarser mesh of k-points changes it by 0.14 mm/s.", "At Ir2 the calculation gives a contact hyperfine field of +21.9 T, counted as positive along the crystal's net spin moment.", "At Ir3 the calculation gives a contact hyperfine field of +53.0 T, counted as positive along the crystal's net spin moment.", "By Löwdin's projections in the DFT code, Ir1's d orbitals hold 7.99 electrons, and dxy + dx²−y² − (dxz + dyz)/2 − dz² is −0.06, with z along the axis of Vzz; Ir3's d orbitals hold 8.03 electrons, and dxy + dx²−y² − (dxz + dyz)/2 − dz² is +0.05, with z along the axis of Vzz. These counts move charge from anions to cations, so they compare only between sites with like neighbours, and to about 0.03 electron. A positive imbalance makes Vzz more positive, but uneven p orbitals, which aren't counted, often outweigh it.", "The isomer shift is against Ir metal, from the density at the nucleus by a straight line that is fitted to the measured shifts of 7 sites. So few sites make the known error itself unsure, and five of them are complex ions, which we calculated in salts of our own choice."]}, "run_times": {"this_property": ["r²SCAN single point with electric field gradients (12 atoms, 900 k-points, spin-polarised): 1.8 min on 16 vCPUs (Intel Xeon).", "r²SCAN single point with electric field gradients on a coarser k-mesh as a check (12 atoms, 432 k-points, spin-polarised): 3.9 min on 4 vCPUs (Intel Xeon).", "r²SCAN single point (12 atoms, 432 k-points, spin-polarised): 71 s on 16 vCPUs (Intel Xeon).", "Together these used 63 vCPU-minutes."]}}